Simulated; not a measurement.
{"formula": "Cs3In3(PO4)4", "space_group": "C2/c", "property": "electric field gradients and quadrupole couplings", "method": {"name": "r²SCAN", "program": "dft", "known_error": "In our tests on 74 crystals, 83 quadrupole couplings of various elements lay typically 10% from the measured ones, and within 25% four times in five, though small ones can be far off."}, "notes": ["The gradients are for atoms at rest. Vzz is the tensor's principal value of largest size. A coupling is the size of eQVzz/h, for the isotope's tabulated quadrupole moment Q (Stone, IAEA, INDC(NDS)-0833, 2021). A site's number counts its element's sites in the structure's order.", "Spin–orbit coupling is left out, which can move the gradients at and beside In. In our tests it moved some heavy elements' by next to nothing, and Bi's in Bi₂Se₃ by over half.", "The remaining notes are on the crystal's structure and ground state.", "The gap in r²SCAN is typically 20 to 30% too narrow, by our tests."], "caution": "Some of these results are doubtful; see the notes after them.", "values": {"sites": {"Cs1": {"Vzz_1e21_V_per_m2": -18.3, "asymmetry": 0.56, "isotope": "133Cs", "quadrupole_coupling_size_MHz": 1.52, "highest_NQR_line_MHz": 0.314}, "Cs2": {"Vzz_1e21_V_per_m2": -11.7, "asymmetry": 0.81, "isotope": "133Cs", "quadrupole_coupling_size_MHz": 0.969, "highest_NQR_line_MHz": 0.193}, "In1": {"Vzz_1e21_V_per_m2": 5.25, "asymmetry": 0.61, "Vzz_axis": "along b", "isotope": "115In", "quadrupole_coupling_size_MHz": 97.9, "highest_NQR_line_MHz": 15.8}, "In2": {"Vzz_1e21_V_per_m2": 4.75, "asymmetry": 0.74, "Vzz_axis": "at 44° to its shortest bond (to O)", "isotope": "115In", "quadrupole_coupling_size_MHz": 88.6, "highest_NQR_line_MHz": 14.1}, "P1": {"Vzz_1e21_V_per_m2": 3.0, "asymmetry": 0.13}, "P2": {"Vzz_1e21_V_per_m2": -0.87, "asymmetry": 0.94}, "O1": {"Vzz_1e21_V_per_m2": 9.91, "asymmetry": 0.68, "isotope": "17O", "quadrupole_coupling_size_MHz": 6.13, "highest_NQR_line_MHz": 1.71}, "O2": {"Vzz_1e21_V_per_m2": 9.76, "asymmetry": 0.46, "isotope": "17O", "quadrupole_coupling_size_MHz": 6.04, "highest_NQR_line_MHz": 1.74}, "O3": {"Vzz_1e21_V_per_m2": 8.39, "asymmetry": 0.75, "isotope": "17O", "quadrupole_coupling_size_MHz": 5.19, "highest_NQR_line_MHz": 1.43}, "O4": {"Vzz_1e21_V_per_m2": 9.88, "asymmetry": 0.41, "isotope": "17O", "quadrupole_coupling_size_MHz": 6.12, "highest_NQR_line_MHz": 1.78}, "O5": {"Vzz_1e21_V_per_m2": 10.2, "asymmetry": 0.33, "isotope": "17O", "quadrupole_coupling_size_MHz": 6.3, "highest_NQR_line_MHz": 1.85}, "O6": {"Vzz_1e21_V_per_m2": 9.66, "asymmetry": 0.48, "isotope": "17O", "quadrupole_coupling_size_MHz": 5.98, "highest_NQR_line_MHz": 1.72}, "O7": {"Vzz_1e21_V_per_m2": 9.94, "asymmetry": 0.42, "isotope": "17O", "quadrupole_coupling_size_MHz": 6.15, "highest_NQR_line_MHz": 1.79}, "O8": {"Vzz_1e21_V_per_m2": 10.4, "asymmetry": 0.13, "isotope": "17O", "quadrupole_coupling_size_MHz": 6.45, "highest_NQR_line_MHz": 1.93}}}, "structure": {"cell": {"a": 16.485, "b": 10.112, "c": 9.997, "beta": 91.5}, "sites": [["Cs", "4c", 0.25, 0.25, 0], ["Cs", "8f", 0.1134, 0.0561, 0.6855], ["In", "4e", 0, 0.5842, 0.25], ["In", "8f", 0.1465, 0.3187, 0.3312], ["P", "8f", 0.0108, 0.2855, 0.0613], ["P", "8f", 0.1993, 0.4153, 0.6447], ["O", "8f", 0.0293, 0.4174, 0.3857], ["O", "8f", 0.0379, 0.2927, 0.916], ["O", "8f", 0.0598, 0.185, 0.4263], ["O", "8f", 0.085, 0.2488, 0.1485], ["O", "8f", 0.1164, 0.3633, 0.6841], ["O", "8f", 0.208, 0.419, 0.4915], ["O", "8f", 0.2127, 0.4452, 0.2031], ["O", "8f", 0.2337, 0.1738, 0.2939]], "relaxed_in": "r²SCAN", "starting_structure": "a measured one from the Crystallography Open Database"}, "ground_state": {"method": "r²SCAN", "program": "dft", "energy_above_hull_meV_per_atom": 0, "magnetic_order": "none"}, "notes_on_the_results": {"notes": ["By Löwdin's projections, In1's p orbital along the axis of Vzz holds 0.37 electrons, and the two across it 0.37 each on average; In2's p orbital along the axis of Vzz holds 0.35 electrons, and the two across it 0.38 each on average. These counts move charge from anions to cations, so they compare only between sites with like neighbours, and to about 0.03 electron. In our tests an imbalance of under 0.2 electron followed the gradient poorly.", "Where the asymmetry is near 1, Vzz's sign and axis say little."]}, "run_times": {"this_property": ["r²SCAN single point with electric field gradients (52 atoms, 48 k-points): 18 s on 16 vCPUs (AMD EPYC).", "r²SCAN single point (52 atoms, 48 k-points): 36 s on 16 vCPUs (AMD EPYC).", "Together these used 14 vCPU-minutes."]}}